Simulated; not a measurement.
{"formula": "Cs2TiBr4", "space_group": "I4/mmm", "property": "electric field gradients and quadrupole couplings", "method": {"name": "r²SCAN+U+rVV10 (U = 1.4 eV on Ti)", "program": "dft", "known_error": "In our tests on 74 crystals, none a known magnet or with a U, 83 quadrupole couplings lay typically 10% from the measured ones, but small ones can be far off, and in four salts with nearly degenerate d orbitals Fe's Mössbauer splittings were mostly 1.6 to 3 times too large."}, "notes": ["The gradients are for atoms at rest. Vzz is the tensor's principal value of largest size. A coupling is the size of eQVzz/h, for the isotope's tabulated quadrupole moment Q (Stone, IAEA, INDC(NDS)-0833, 2021). A site's number counts its element's sites in the structure's order.", "The gradients are those of the magnetic state, whose order, uneven filling of the orbitals or slight distortion can give a site a gradient or an asymmetry that the structure's symmetry forbids. Where it makes a site's atoms differ, the largest is given. An NQR line leaves out the hyperfine field of that order, which would split it.", "The remaining notes are on the crystal's structure and ground state.", "In our tests on five chlorides and bromides, the gap in r²SCAN with a U was up to 1.5 eV too narrow.", "r²SCAN+U+rVV10 can choose the wrong magnetic order, or give one to a crystal that really has none."], "caution": "The crystal's structure or ground state is in some doubt; see the notes after the results.", "structure": {"cell": {"a": 5.399, "c": 17.618}, "sites": [["Cs", "4e", 0, 0, 0.3579], ["Ti", "2a", 0, 0, 0], ["Br", "4c", 0, 0.5, 0], ["Br", "4e", 0, 0, 0.1547]], "relaxed_in": "r²SCAN+U+rVV10 (U = 1.4 eV on Ti)", "starting_structure": "a calculated one from the Alexandria database"}, "values": {"sites": {"Cs": {"Vzz_1e21_V_per_m2": -0.83, "asymmetry": 0.32, "isotope": "133Cs", "quadrupole_coupling_size_MHz": 0.069, "highest_NQR_line_MHz": 0.015}, "Ti": {"Vzz_1e21_V_per_m2": 3.83, "asymmetry": 0.69, "isotope": "49Ti", "quadrupole_coupling_size_MHz": 22.9, "highest_NQR_line_MHz": 4.66}, "Br1": {"Vzz_1e21_V_per_m2": 17.2, "asymmetry": 0.15, "Vzz_axis": "at right angles to c (towards a neighbouring Ti)", "isotope": "79Br", "quadrupole_coupling_size_MHz": 129, "highest_NQR_line_MHz": 64.6}, "Br2": {"Vzz_1e21_V_per_m2": 9.74, "asymmetry": 0.23, "Vzz_axis": "along c (towards a neighbouring Ti)", "isotope": "79Br", "quadrupole_coupling_size_MHz": 72.7, "highest_NQR_line_MHz": 36.7}}}, "ground_state": {"method": "r²SCAN+U+rVV10", "program": "dft", "energy_above_hull_meV_per_atom": 17, "magnetic_order": "antiferromagnetic"}, "notes_on_the_results": {"notes": ["By Löwdin's projections, Br1's p orbital along the axis of Vzz holds 1.75 electrons, and the two across it 1.85 each on average; Br2's p orbital along the axis of Vzz holds 1.78 electrons, and the two across it 1.85 each on average. These counts move charge from anions to cations, so they compare only between sites with like neighbours, and to about 0.03 electron. In our tests an imbalance of under 0.2 electron followed the gradient poorly.", "The remaining notes are on the crystal's structure and ground state.", "The electrons with a U may settle in several states, and this is the lowest that a search found in this cell."]}, "run_times": {"this_property": ["r²SCAN+U+rVV10 single point with electric field gradients (14 atoms, 72 k-points, spin-polarised): 32 s on 16 vCPUs (Intel Xeon).", "r²SCAN+U+rVV10 single point (14 atoms, 72 k-points, spin-polarised): 47 s on 16 vCPUs (Intel Xeon).", "Together these used 21 vCPU-minutes."]}}